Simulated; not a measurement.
{"formula": "SrFe2Ga9", "space_group": "P6/mmm", "property": "Bader charges", "method": {"name": "r²SCAN, with Bader's analysis of the density", "program": "our DFT code", "known_error": "In our tests on over 100 crystals, our DFT code's and VASP's mean charges of an element differed by 0.01 e in the median, and by about 0.3 e at most, in perchlorates, where our DFT code's match a calculation with all the electrons."}, "notes": ["Sites are numbered by element in the order of the structure's list, and are given only where an element's atoms differ by 0.05 e or more.", "A Bader charge is not an oxidation state: in a salt it's usually smaller, and in an alloy it also counts how the atoms share the space.", "Our own script averages the atoms' charges, and gives any maximum of the density on a bond between two like atoms of a non-metal or metalloid to those atoms.", "Electrons between the atoms, as in an electride, count as an atom's unless the density has a maximum there.", "The remaining notes are on the crystal's structure and ground state.", "r²SCAN puts the magnetic metals Cr, Fe and Co too low in energy beside many of their compounds, so one that has been made can seem unstable, most of all where that element is among its competing phases.", "r²SCAN can give a metal moments that are too large, or that the real one lacks, and can choose the wrong order."], "values": {"mean_charges_e": {"Sr": 1.39, "Fe": -0.4, "Ga": -0.07}, "charges_of_unlike_sites_e": {"Ga1": 0.07, "Ga2": -0.13}, "mean_basin_volumes_Å3": {"Sr": 19.9, "Fe": 13.2, "Ga": 17.9}}, "structure": {"cell": {"a": 7.976, "c": 3.759}, "sites": [["Sr", "1a", 0, 0, 0], ["Fe", "2c", "1/3", "2/3", 0], ["Ga", "3f", 0.5, 0, 0], ["Ga", "6m", 0.2062, 0.4124, 0.5]], "relaxed_in": "r²SCAN", "starting_structure": "a calculated one from the Alexandria database"}, "ground_state": {"method": "r²SCAN", "program": "our DFT code", "energy_above_hull_meV_per_atom": 53, "magnetic_order": "antiferromagnetic"}, "run_times": {"this_property": ["Our DFT code, r²SCAN single point with Bader charges (12 atoms, 637 k-points, spin-polarised): 52 s on 16 vCPUs (AMD EPYC)."]}}